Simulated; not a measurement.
{"formula": "Y2SnN", "space_group": "P6_3/mmc", "property": "plasma frequency and Fermi velocity", "method": {"name": "r²SCAN", "program": "The DFT code and BoltzTraP2 26.3.1", "known_error": "In our tests on 28 metals, its plasma frequencies missed the measured ones by 13% in the median and were mostly too high, most of all in the magnets Fe and FeSn, at 1.7 and 2.6 times the measured."}, "notes": ["BoltzTraP2 interpolated the bands from 665 irreducible k-points. The sums over the Fermi surface are at 300 K, without spin–orbit coupling. The plasma frequency is Drude's, unscreened. All electrons are taken to have one mean free path λ, which isn't calculated. Correlations that make electrons heavier are left out."], "values": {"plasma_frequency_eV": 3.87, "rms_fermi_velocity_1e5_m_per_s": 6.51, "resistivity_times_mean_free_path_1e-16_ohm_m2": 22.3, "lowest_plasma_frequency_eV": 1.77, "highest_plasma_frequency_eV": 4.57, "resistivity_times_mean_free_path_along_best_axis_1e-16_ohm_m2": 16.0, "resistivity_times_mean_free_path_along_worst_axis_1e-16_ohm_m2": 102}, "structure": {"cell": {"a": 3.546, "c": 15.278}, "sites": [["Y", "4f", "1/3", "2/3", 0.586], ["Sn", "2c", "1/3", "2/3", 0.25], ["N", "2a", 0, 0, 0]], "relaxed_in": "r²SCAN", "starting_structure": "a calculated one from the Alexandria database"}, "ground_state": {"method": "r²SCAN", "program": "dft", "energy_above_hull_meV_per_atom": 102, "magnetic_order": "none"}, "notes_on_the_results": {"notes": ["The plasma frequency is 4.57 eV in the ab plane and 1.77 along c, with a root mean square of 3.87. On their own k-mesh, these sums have 0.28 states per eV and atom at the Fermi level.", "The resistivity times λ is 16.0 × 10⁻¹⁶ Ω m² in the ab plane and 102 along c, with a harmonic mean of 22.3."]}, "run_times": {"this_property": ["r²SCAN single point with band energies, 2 runs (8 atoms, 363 k-points): 11 s (bands at 42 k-points) and 17 s (bands at 120 k-points) on 4 vCPUs (AMD EPYC).", "r²SCAN single point with band energies, 5 runs (8 atoms, 363 k-points): from 9 s (bands at 320 k-points) to 13 s (bands at 280 k-points) on 16 vCPUs (AMD EPYC), summing to 51 s.", "BoltzTraP2, band interpolation and Boltzmann transport, 4 runs (8 atoms): from 7 s (5 bands, 42 irreducible k-points) to 10 s (6 bands, 665 irreducible k-points) on 4 vCPUs (AMD EPYC), summing to 33 s.", "Together these used 18 vCPU-minutes."]}}